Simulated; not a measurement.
{"formula": "Ba2In2O5", "space_group": "Pmm2", "property": "surface energy and band edges", "of": {"face": "(0 0 1)", "terminations": ["Ba2O, with O at 0.99 Å beneath it as cut", "2 O, with InO at 0.21 Å beneath it as cut"]}, "method": {"name": "r²SCAN on a slab", "program": "dft"}, "notes": ["The cut breaks 16.9 Ba–O (2.84 to 2.85 Å) and 2.8 In–O (2.13 Å) bonds per nm², for the two new faces together.", "The slab's two sides differ, so its energy and stress are their means, and any pair of numbers is in the order of the terminations.", "The slab is bare and stoichiometric. A learned potential (PET-OMat) chose its cut.", "The remaining notes are on the crystal's structure and ground state.", "The gap of an oxide of Zn, Cd, In or tetravalent Sn in r²SCAN is often half the real one."], "caution": "Some of these results are doubtful; see the notes after them.", "values": {"mean_surface_energy_J_per_m2": null, "ionisation_energy_eV": null, "electron_affinity_eV": null}, "structure": {"cell": {"a": 4.12, "b": 8.627, "c": 4.253}, "sites": [["Ba", "2g", 0, 0.2176, 0], ["In", "1c", 0.5, 0, 0.4905], ["In", "1d", 0.5, 0.5, 0.5727], ["O", "1a", 0, 0, 0.5058], ["O", "1b", 0, 0.5, 0.7631], ["O", "1c", 0.5, 0, 0.9905], ["O", "2h", 0.5, 0.2723, 0.4477]], "relaxed_in": "r²SCAN", "starting_structure": "a calculated one from the Alexandria database", "slab": {"atoms": 45, "thickness_A": 21.3, "surface_cell": {"a": 4.12, "b": 8.63, "gamma": 90.0}}}, "ground_state": {"method": "r²SCAN", "program": "dft", "energy_above_hull_meV_per_atom": 60, "magnetic_order": "none"}, "notes_on_the_results": {"notes": ["As cut, the slab seems to have an electric field inside, from a polar cut or from charge that passes between its sides, and it wasn't relaxed. Another termination of this face needn't have one. Such a field tilts a slab's levels, and makes its energy depend on its thickness. So its figures are unreliable, and none is given as a value.", "The remaining notes are on the crystal's structure and ground state.", "Another structure of this formula, one from the Materials Project in space group Ima2, lies 59 meV per atom below the crystal."], "on_the_method": {"known_error": "None applies, since it gives no value."}}, "run_times": {"this_property": ["The learned potential PET-OMat, first guess at the structure, which DFT may not use (9 atoms): 7 s on 4 vCPUs (AMD EPYC).", "The learned potential PET-OMat, screening and relaxations of candidate slabs, 6 runs (at most 128 atoms): from 28 s (1 face) to 5.8 min (12 faces) on 16 vCPUs, summing to 12 min.", "r²SCAN single point, 30 runs: from 19 s (9 atoms, 1,404 k-points) to 9.4 min (90 atoms, 42 k-points, cell with vacuum) on 16 vCPUs, summing to 69 min.", "r²SCAN single point, 12 runs: from 14 s (9 atoms, 90 k-points) to 70 s (36 atoms, 15 k-points, cell with vacuum) on 4 vCPUs (Intel Xeon), summing to 6.5 min.", "r²SCAN relaxation in a fixed cell, 10 runs (cell with vacuum): from 21 s (36 atoms, 8 k-points, 9 steps) to 10 min (90 atoms, 20 k-points, 11 steps) on 16 vCPUs, summing to 22 min.", "r²SCAN single point with band energies, 2 runs (28 k-points, bands at 26 k-points, cell with vacuum): 2.0 min (45 atoms) and 2.7 min (54 atoms) on 16 vCPUs (Intel Xeon).", "r²SCAN single point with band energies, 2 runs (9 atoms, bands at 1 k-point): 12 s (75 k-points) and 18 s (120 k-points) on 4 vCPUs (Intel Xeon).", "HSE06 single point with band energies (9 atoms, 120 k-points, bands at 1 k-point): 27 s on 16 vCPUs (Intel Xeon).", "HSE06 single point, 3 runs (cell with vacuum): from 30 s (27 atoms, 8 k-points) to 1.9 min (36 atoms, 15 k-points) on 16 vCPUs, summing to 4.1 min.", "Together these used 30 vCPU-hours.", "These runs were for 10 cuts of its faces together."]}}